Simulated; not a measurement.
{"formula": "La3Ni2Pt2Ge4", "space_group": "Immm", "property": "optical response and colour of a metal", "method": {"name": "r²SCAN", "program": "dft", "known_error": "In our tests on 21 metals, its reflectance near 633 nm missed the measured one by 4 percentage points in the median, but by 19 to 28 in copper, TiN and AuAl₂, and in an earlier test by 38 in VN."}, "notes": ["The spectrum is that of independent particles, without local fields or spin–orbit coupling. The free electrons' damping isn't calculated, but taken as 0.1 eV. The transitions between bands are smeared by 0.1 eV, and their lifetimes, which would smooth peaks and dips, are left out.", "A reflectance is a flat surface's at normal incidence, and the colour is that of its mirror reflection in daylight. They and ε are means over polarisations. The film is free-standing and has that mean ε, and the sunlight is AM1.5G. The sphere is far smaller than the wavelength, and a value for a range is a mean over photon energy. The dip is the lowest clear local minimum from 390 to 750 nm, and its place is only rough.", "r²SCAN misplaces the f levels of La, so the transitions from or to them are unreliable.", "The lowest plasmon is taken as the first energy at which ε₁ rises through zero with an ε₂ under 2, or under 5 if that zero is sharp. The strongest peak of energy loss can lie far higher. Over 8 eV ε₁ often grazes zero, so the plasmon can be many eV wide, and another zero could have counted. Its energy hasn't been tested against measurement."], "values": {"unscreened_plasma_energy_of_free_electrons_eV": 3.35, "least_unscreened_plasma_energy_over_polarisations_eV": 2.59, "polarisation_of_plasmon_and_onset": "along a", "lowest_plasmon_eV": 13.32, "interband_onset_eV": null, "reflectance_percent": {"450 nm": 43, "550 nm": 37, "633 nm": 41, "650 nm": 42}, "permittivity_at_633_nm": {"ε1": 1.9, "ε2": 11}, "dip_in_reflectance": {"wavelength_nm": 540, "reflectance_percent": 37}, "interband_ε2": {"0.5 eV": 53, "0.75 eV": 39, "1 eV": 29, "1.25 eV": 22, "1.5 eV": 14, "2 eV": 11, "3 eV": 12, "5 eV": 9.0}, "colour_CIELAB": {"L*": 68, "a*": 5, "b*": -5, "C*": 7}, "sunlight_absorbed_by_an_opaque_piece_percent": 49, "daylight_through_a_10_nm_film_percent": 39, "width_of_hyperbolic_range_eV": 0.0, "absorption_of_a_small_sphere_in_water_um2_per_um3": {"400 to 700 nm": 16, "700 to 1350 nm": 8.1}, "mean_interband_ε2_from_800_to_2500_nm": 30}, "structure": {"cell": {"a": 4.203, "b": 4.325, "c": 24.58}, "sites": [["La", "2a", 0, 0, 0], ["La", "4j", 0.5, 0, 0.3479], ["Ni", "4i", 0, 0, 0.2493], ["Pt", "4j", 0.5, 0, 0.1009], ["Ge", "4i", 0, 0, 0.4489], ["Ge", "4j", 0.5, 0, 0.2042]], "relaxed_in": "r²SCAN", "starting_structure": "a calculated one from the Open Quantum Materials Database"}, "ground_state": {"method": "r²SCAN", "program": "dft", "energy_above_hull_meV_per_atom": 9, "magnetic_order": "none"}, "notes_on_the_results": {"notes": ["The free electrons' plasma energy is 3.35 eV (3.9 along a, 3.5 along b and 2.6 along c). The plasmon is given for light polarised along a, where the crystal conducts best. That polarisation's ε₁ first rises through zero at 1.42 eV, but with an ε₂ of 10 that is too damped to count as a plasmon. The lowest zero that is sharp, or has little loss, is the plasmon at 13.32 eV.", "Up to 8 eV, the mean ε₂ of the transitions between bands has a local peak of 13 at 2.8 eV. For light polarised along a, the ε₂ of the transitions between bands is already over 1 at 0.3 eV, the lowest energy that is looked at, so no onset is given. A clear window, in which it stays under 1 just above the plasmon, is looked for only where the plasmon lies under 5 eV.", "At 633 nm, depending on the polarisation, it reflects 41% along a, 44% along b and 38% along c, a contrast of 6 points.", "The absorption of a small sphere of it in water has no strong, clear peak between 0.5 and 5 eV, but rises to 48 μm² per μm³ by 5 eV. The sphere's plasmon needs ε₁ near −3.5 and a small ε₂.", "From 4.72 eV to 6.15 eV, ε₁ is negative for one polarisation and positive for another, and that is the widest of several such stretches. But to count as hyperbolic it has to be larger in size than ε₂ in both, and no such range is 0.05 eV wide. Within that stretch it comes nearest at 6.00 eV, where ε is 0.80 + 7.7i along a, −1.7 + 7.9i along b and −1.3 + 7.6i along c."]}, "run_times": {"this_property": ["r²SCAN single point with independent-particle optics (11 atoms, 280 k-points, 205 bands, k·p interpolation between the k-points): 4.1 min on 4 vCPUs (AMD EPYC)."]}}